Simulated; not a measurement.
{"formula": "CeSiO4", "space_group": "I4_1/amd", "property": "Bader charges", "method": {"name": "r²SCAN, with Bader's analysis of the density", "program": "our DFT code", "known_error": "In our tests on over 100 crystals, our DFT code's and VASP's mean charges of an element differed by 0.01 e in the median, and by about 0.3 e at most, in perchlorates, where our DFT code's match a calculation with all the electrons."}, "notes": ["A Bader charge is not an oxidation state: in a salt it's usually smaller, and in an alloy it also counts how the atoms share the space.", "Our own script averages the atoms' charges, and gives any maximum of the density on a bond between two like atoms of a non-metal or metalloid to those atoms.", "The remaining notes are on the crystal's structure and ground state.", "The gap in r²SCAN is typically 20 to 30% too narrow, by our tests."], "values": {"mean_charges_e": {"Ce": 2.52, "Si": 3.31, "O": -1.46}, "mean_basin_volumes_Å3": {"Ce": 14.7, "Si": 2.9, "O": 14.7}}, "structure": {"origin_choice": 2, "cell": {"a": 6.996, "c": 6.234}, "sites": [["Ce", "4a", 0, 0.75, 0.125], ["Si", "4b", 0, 0.25, 0.375], ["O", "16h", 0, 0.0712, 0.2066]], "relaxed_in": "r²SCAN", "starting_structure": "a measured one from the Crystallography Open Database"}, "ground_state": {"method": "r²SCAN", "program": "our DFT code", "energy_above_hull_meV_per_atom": 22, "magnetic_order": "none"}, "run_times": {"this_property": ["Our DFT code, r²SCAN single point with Bader charges (12 atoms, 256 k-points): 17 s on 4 vCPUs (AMD EPYC)."]}}